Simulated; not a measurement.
{"formula": "V4SiSe4S4", "space_group": "F-43m", "property": "relaxed structure and formation energy", "method": {"name": "r²SCAN", "program": "dft", "known_error": "On compounds other than oxides and halides in our tests, it missed measured formation enthalpies by 0.06 eV per atom and volumes by 1.6% on average. Its competing phases and elements may have used any of our builds. Put on one zero, their energies agreed within 0.13 meV per atom in nine of ten, but about one magnetic run in fifty ended in another state."}, "notes": ["A learned potential took the relaxation's first steps, and DFT finished it. No distortion of lower symmetry was looked for, except any that an order of spins or orbitals brings, so the crystal may be unstable against one.", "The hull is built from a list of measured and predicted phases of these elements, in the same method. Most of those were relaxed by a learned potential and then loosely by DFT, which in a few left the potential's cell as it was.", "In our tests the cohesive energies of 22 transition metals missed by 0.4 eV per atom on average, and a compound carries its elements' errors in proportion.", "The formation energy is relative to bcc V, diamond Si, trigonal Se and orthorhombic S₈.", "Our list of phases has no other structure of this formula, so none was compared.", "Its gap is called direct or indirect in the zone of the magnetic cell, which is twice as large as the crystal's primitive cell and folds its bands.", "r²SCAN can choose the wrong magnetic order, or give one to a crystal that really has none."], "caution": "Some of these results are doubtful; see the notes after them.", "values": {"formation_energy_eV_per_atom": -0.995, "energy_above_hull_meV_per_atom": 25, "cohesive_energy_eV_per_atom": 4.48, "band_gap_eV": 0.28, "gap_is_direct": false, "least_direct_gap_eV": 0.42, "density_g_per_cm3": 4.39, "volume_Å3_per_atom": 19.66, "magnetic_order": "antiferromagnetic", "kind_of_order_is_decided_in_this_method": false, "net_moment_μB_per_formula_unit": 0.0, "dimensions_of_bonding": 3, "is_polar": false, "nearest_neighbours_Å": {"V–S": 2.3, "Si–Se": 2.31}, "neighbours": {"V": "3 S at 2.30 Å, 3 Se at 2.70 Å and 3 V at 2.93 Å [VS₃Se₃ octahedron, angles 77 to 100°]", "Si": "4 Se at 2.31 Å [SiSe₄ tetrahedron]", "Se": "1 Si at 2.31 Å and 3 V at 2.70 Å", "S": "3 V at 2.30 Å"}, "lowest_mixture_of_other_formulas": [{"formula": "V3S4", "space_group": "C2/m", "share_of_atoms": 0.538, "formation_energy_eV_per_atom": -1.304, "structure_is_from": "the Materials Project"}, {"formula": "SiSe2", "space_group": "P2_1/c", "share_of_atoms": 0.231, "formation_energy_eV_per_atom": -0.526, "structure_is_by_analogy": true}, {"formula": "V5Se8", "space_group": "C2/m", "share_of_atoms": 0.172, "formation_energy_eV_per_atom": -0.98, "structure_is_from": "the Materials Project"}, {"formula": "V2Se9", "space_group": "C2/c", "share_of_atoms": 0.058, "formation_energy_eV_per_atom": -0.478, "structure_is_from": "the Materials Project"}], "energy_above_that_mixture_meV_per_atom": 25}, "structure": {"cell": {"a": 10.074}, "sites": [["V", "16e", 0.3971, 0.3971, 0.3971], ["Si", "4a", 0, 0, 0], ["Se", "16e", 0.1323, 0.1323, 0.1323], ["S", "16e", 0.6234, 0.6234, 0.6234]], "relaxed_in": "r²SCAN", "before_relaxation": {"source": "a calculated one, made by putting other elements into a structure from the Materials Project or the Crystallography Open Database and relaxing it with the learned potential PET-OMat", "space_group": "F-43m", "cell": {"a": 9.975}, "sites": [["V", "16e", 0.4029, 0.4029, 0.4029], ["Si", "4a", 0, 0, 0], ["Se", "16e", 0.1345, 0.1345, 0.1345], ["S", "16e", 0.6273, 0.6273, 0.6273]]}}, "notes_on_the_results": {"notes": ["Through its 3 Se and 3 S, V shares edges with 6 V, and corners with 3 Si. Through its 4 Se, Si shares corners with 12 V.", "The SiSe₂ in the mixture lies 9 meV per atom below a measured form, which is in space group Ibam (COD 2107125).", "The magnetic order is undecided, since the states that were compared may fill their orbitals differently.", "In its magnetic order, a distortion strains the crystal by up to 0.9% and shifts atoms by up to 0.02 Å, which is averaged out in the structure that is given. Before that averaging, V has 3 S (2 at 2.28 and 1 at 2.34 Å).", "Calculated moments can open a gap as narrow as this crystal's in one that is really a metal, as r²SCAN's do in TaSe₂, though a real gap may also be wider."]}, "run_times": {"relaxation_and_ground_state": ["The learned potential PET-OMat, first guess at the structure, which DFT may not use (13 atoms): 12 s on 4 vCPUs (AMD EPYC).", "r²SCAN single point, 7 runs (13 atoms, spin-polarised): from 11 s (128 k-points, light settings) to 35 s (7×7×7 k-mesh) on 4 vCPUs, summing to 2.1 min.", "r²SCAN relaxation (13 atoms, 6×6×6 k-mesh, spin-polarised, 6 steps): 1.7 min on 16 vCPUs (Intel Xeon).", "r²SCAN single point, 19 runs: from 6 s (13 atoms, 5×5×5 k-mesh, light settings) to 2.1 min (26 atoms, 64 k-points, spin-polarised, light settings) on 4 vCPUs, summing to 12 min.", "r²SCAN single point, 3 runs (26 atoms, 64 k-points, spin-polarised, light settings): 12 to 28 s each on 16 vCPUs, summing to 53 s.", "r²SCAN single point (26 atoms, 72 k-points, spin-polarised): 4 s on one H100 GPU.", "r²SCAN relaxation, 6 runs (spin-polarised): from 42 s (13 atoms, 4×4×4 k-mesh, 7 steps) to 1.7 min (13 atoms, 75 k-points, 9 steps) on 4 vCPUs, summing to 7.2 min.", "r²SCAN relaxation, 2 runs (26 atoms, 36 k-points, spin-polarised): 48 s (8 steps) and 53 s (7 steps) on 16 vCPUs (Intel Xeon).", "r²SCAN relaxation (26 atoms, 72 k-points, spin-polarised, 6 steps): 6 s on one H100 GPU.", "r²SCAN single point (13 atoms, 4×4×4 k-mesh, spin-polarised): 16 s on 4 vCPUs (AMD EPYC).", "r²SCAN relaxation (13 atoms, 6×6×6 k-mesh, spin-polarised, 5 steps): 19 s on 16 vCPUs (AMD EPYC).", "r²SCAN single point with band energies (26 atoms, 72 k-points, bands at 46 k-points, spin-polarised): 2.1 min on 16 vCPUs (Intel Xeon).", "r²SCAN single point with band energies (26 atoms, 72 k-points, bands at 17 k-points, spin-polarised): 1.9 min on 4 vCPUs (Intel Xeon 6975P-C).", "Together these used 3.4 vCPU-hours and 10 s of an H100."]}}